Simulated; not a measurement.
{"formula": "TlCuTiF6", "space_group": "P-31c", "property": "magnetic ground state among collinear orders", "method": {"name": "r²SCAN", "program": "dft", "known_error": "On insulators without a U in our tests, it told rightly whether a magnet has a net moment or is an antiferromagnet in 124 of 135, missed measured ordered moments by 0.4 μB on average, and gave an order to 9 of 22 that really have none. Its competing phases and elements may have used any of our builds. Put on one zero, their energies agreed within 0.13 meV per atom in nine of ten, but about one magnetic run in fifty ended in another state."}, "notes": ["The values leave out spin–orbit coupling.", "r²SCAN puts Cu's and Ag's filled d levels too high, so such a compound's gap is typically 1 to 2 eV too narrow, and can close."], "structure": {"cell": {"a": 5.557, "c": 11.488}, "sites": [["Tl", "2b", 0, 0, 0], ["Cu", "2c", "1/3", "2/3", 0.25], ["Ti", "2d", "2/3", "1/3", 0.25], ["F", "12i", 0.0396, 0.4028, 0.6568]], "relaxed_in": "r²SCAN", "starting_structure": "a calculated one from the Alexandria database"}, "values": {"magnetic_order": "none", "kind_of_order_is_decided_in_this_method": true, "net_moment_μB_per_formula_unit": 0.0}, "ground_state": {"method": "r²SCAN", "program": "dft", "energy_above_hull_meV_per_atom": 101}, "notes_on_the_results": {"notes": ["No moments survive from a start with parallel spins."]}}